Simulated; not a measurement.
{"formula": "SrLaRh", "space_group": "R-3m", "property": "electric field gradients and quadrupole couplings", "method": {"name": "r²SCAN+rVV10", "program": "dft", "known_error": "In our tests on 74 crystals, 83 quadrupole couplings of various elements lay typically 10% from the measured ones, and within 25% four times in five, though small ones can be far off."}, "notes": ["The gradients are for atoms at rest. Vzz is the tensor's principal value of largest size. A coupling is the size of eQVzz/h, for the isotope's tabulated quadrupole moment Q (Stone, IAEA, INDC(NDS)-0833, 2021)."], "caution": "Some of these results are doubtful; see the notes after them.", "values": {"sites": {"Sr": {"Vzz_1e21_V_per_m2": 0.43, "asymmetry": 0.0, "isotope": "87Sr", "quadrupole_coupling_size_MHz": 3.17, "highest_NQR_line_MHz": 0.529}, "La": {"Vzz_1e21_V_per_m2": 1.32, "asymmetry": 0.0, "Vzz_axis": "along c", "isotope": "139La", "quadrupole_coupling_size_MHz": 6.6, "highest_NQR_line_MHz": 1.41}, "Rh": {"Vzz_1e21_V_per_m2": -2.19, "asymmetry": 0.0}}}, "structure": {"cell": {"a": 4.175, "c": 41.202}, "sites": [["Sr", "6c", 0, 0, 0.2119], ["La", "6c", 0, 0, 0.3767], ["Rh", "6c", 0, 0, 0.0757]], "relaxed_in": "r²SCAN+rVV10", "starting_structure": "a calculated one from the Alexandria database"}, "ground_state": {"method": "r²SCAN+rVV10", "program": "dft", "energy_above_hull_meV_per_atom": 127, "magnetic_order": "none"}, "notes_on_the_results": {"notes": ["At Sr and Rh, a coarser mesh of k-points may change the gradient by up to a quarter, or by 0.04 × 10²¹ V/m² where it is small."]}, "run_times": {"this_property": ["r²SCAN+rVV10 single point with electric field gradients, 2 runs (6 atoms): 11 s (1,024 k-points) and 15 s (2,000 k-points) on 16 vCPUs (Intel Xeon)."]}}